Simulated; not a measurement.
{"film": "amorphous InGaZnO₄", "defect": "one F in place of an O", "series": "F atoms in place of O in amorphous InGaZnO₄, from site to site", "method": "Plane-wave PAW DFT in our DFT code, at the one k-point (¼, ¼, ¼) and at the film's own fixed lattice. r²SCAN found the structures, with the middle of a smooth cutoff at 330 eV in the searches and then at 540 eV. HSE06, DD-PBE0 and HISS are single points at those structures, at 510 eV. DD-PBE0 has 1/ε∞ = 0.276 of exact exchange, by the film's calculated ε∞, and HISS is a double range-separated hybrid. An even number of electrons was relaxed without spin, and then tested for a lower magnetic state in r²SCAN, but not in the hybrids. \"HSE06, relaxed\" is no single point, but has each structure converged again in HSE06. At each charge DFT relaxed starting structures about the site. Where a first round of those gave a form of the wanted sort, with an even number of electrons, a learned potential proposed more. The lowest form of that sort was taken, which needn't be the lowest in the cell. Where hops were searched, it then settled, step by step, into any lower minimum that it reaches with its charge kept, either over less than 0.2 eV or, if that minimum is no hop away, by a way no higher than its lowest hop. The film wasn't annealed about it. At +1 it's the ion F⁻ at the chosen O's site, or within 2.5 Å of it. At −1, r²SCAN searched for a form that traps two further electrons on metals, of which one lies within 4.2 Å of that site or of the ion. Where there is none, or the level (+1/−1) lies over the conduction edge, it's a shallow donor as far as this search shows, and any such trap is at most metastable. Its starts had the ion at or beside its site, so that form and level are for an ion that has had no time to diffuse away. Parting into a neutral vacancy and a distant ion is often lower, and is estimated apart, where both were calculated. That adds the vacancy's formation energy to that of the added ion that is its cell's lowest in r²SCAN, with no interaction or barrier. Charge 0 wasn't searched, since all three traps of one electron that we tested gave it to the band in a larger cell. A formation energy has the Fermi level at the same method's conduction edge, counts F from ½F₂ and O from ½O₂ at rest, and has Kumagai and Oba's correction for a charge's images. A level (q/q′) is the Fermi level at which those charges' lowest forms tie. Unless they say otherwise, levels are counted from the same method's conduction edge in the perfect cell, with its atoms at rest, so a positive one is in the band. The valence edge is that cell's highest filled level, and a level under it means that the holes would rather be in the band. Two charges' forms may lie at different places, and what is calculated from both then includes the energy of that move. The edges are from a 2×2×2 mesh through Γ. Electrons that spread over more than a quarter of the atoms are the band's, and give no value. Atoms' charges and spins, lengths and harmonic wavenumbers are r²SCAN's, the last with all but the defect's own atoms held. A free energy adds the ideal gases, those atoms' modes and an O₂'s spin states, less the chosen O's three modes for each O of the film that those atoms include or replace, and no other change in the film's vibrations or edges. To see whether the glass itself had relaxed, each of r²SCAN's forms was undone and relaxed, which can miss a gain. A form one hop away wasn't, and may include one. It's the end of a hop that was recorded, and others may end lower. In, Ga and Zn count as bonded to O, F or N within 2.65, 2.35 and 2.5 Å, and to Cl within 0.35 more. Two anions are bonded within 2.1 Å, or 2.3 with Cl. A metal's count of O leaves out an added O₂. Its bond to O is broken or made if it passes that length by 0.15 Å on both sides. Coordinates are in Å from the middle of the defect's anions, or from the O that has most of a lone hole, as are a form's distances to the chosen site and to other forms. The film's change leaves out any atom that is added or taken out, with its bonds.", "film's_making": "The film is modelled by 8 cubic, periodic and stoichiometric cells of 168 atoms, with no surface and no hydrogen of their own. A learned potential cooled each from a melt, at 10 K/ps from 1,900 to 700 K, at no pressure. r²SCAN relaxed the cells to zero pressure, though a cube keeps a shear stress of about 1 GPa, and aged them: it put a vacancy (neutral, and +2) or a proton at each O, or a hydride beside each metal atom, relaxed, undid that and relaxed again, and kept any form that was over 0.04 eV lower with no O–O or metal–metal bond. A wider search can still find lower ones. A sputtered or ALD film isn't made so, and its structure may differ.", "known_errors": "At 30 sites of ten such defects in three compositions, r²SCAN's search was repeated with up to twice the starts and other random shakes. Of their 55 forms, 51 kept their energy within 0.05 eV. The other four differed by 0.3 to 0.5 eV (20 to 35% of r²SCAN's mean gap), two each way, so a search can miss a lower form. The two that fell were among the five traps beside F or Cl, so the level (+1/−1) may well be too high, there by 0.15 eV. In cells four times as large, relaxed again in r²SCAN at the lower cutoff and with no new search, 55 formation energies moved by 0.13 eV, and 39 levels by 0.12 (root mean squares; both about 9% of that gap). Those of charged added O, of two holes and of two trapped electrons moved by up to 0.5. At the same structures, 16 r²SCAN levels differed in VASP by 0.04 eV, and 47 formation energies by 0.08 (root mean squares; 3 and 6% of that gap). From each method's conduction edge, 27 two-electron levels of added O, and of N, F or Cl in an O's place, lay on average 0.60 eV higher in r²SCAN than in the RPA with G₀W₀'s edge, and 0.42 higher in HSE06 (20 and 14% of G₀W₀'s gap). DD-PBE0's and HISS's differed from the RPA's by 2 and 4% of it (root mean squares).", "lab_check": "No energy or level of this defect in an amorphous film was compared with a measurement, so those and their trends with composition are unchecked. In crystals, the enthalpies of making ZnF₂ and GaF₃ from their metals' oxides and F₂, with O₂ given off, were compared with measured ones, at 298 K and with r²SCAN's harmonic modes. HSE06's were 2.5% off (0.05 eV for each F; a root mean square), within our bar of 0.2 eV, r²SCAN's and DD-PBE0's 3%, and HISS's 6%. In crystalline In₂O₃ and ZnO, r²SCAN's search found no form that traps further electrons. That agrees with measured films of In₂O₃ and (Mg,Zn)O, in which F is a shallow donor, though most of their F gives no carrier. HSE06's gap of amorphous InGaZnO₄ is 21% under measured ones, and DD-PBE0's and HISS's are 8 to 9% over.", "cell": {"atoms": "In24 Ga24 Zn24 O96", "side_Å": 12.96, "film's_density_g/cm³": 5.84}, "site": "cell 4, site 92 (In3Zn), an O that was chosen at random, apart from its cell's others", "that_O_in_the_perfect_film": {"its_metals_(and_how_many_O_each_has)": "Zn at 1.91 Å (4 O), In at 2.09 Å (5 O), In at 2.18 Å (6 O), In at 2.27 Å (6 O)", "Bader_charge_e": -1.29, "electron's_potential_energy_over_the_mean_at_O_eV": -0.29, "atoms_within_3.5_Å_of_it_xyz": "O 0.00 0.00 0.00; Zn -1.50 0.61 1.02; In 2.04 0.36 -0.28; In -1.16 -0.52 -1.77; In 0.21 -1.96 1.13; O 1.89 -1.88 -0.22; O -2.65 0.64 -0.60; O -1.54 -2.40 -0.25; O -1.61 -1.20 2.11; O 2.13 2.39 -0.62; O 0.10 -1.98 -2.72; O 2.32 0.39 -2.42; O 1.34 -1.31 2.82; O -0.85 0.86 -3.25"}, "cell's_gap_eV": {"r²SCAN": 1.54, "HSE06": 2.65, "DD-PBE0": 3.6, "HISS": 3.55, "HSE06, relaxed": 2.73}, "calculated_static_permittivity_in_the_correction": 13.1, "charges": [{"charge": "+1", "starting_structures": "23", "it_is": "a fluoride ion", "its_anions": [{"atom": "F", "its_metals_(and_how_many_O_each_has)": "Zn at 2.03 Å (3 O), In at 2.23 Å (5 O), In at 2.34 Å (5 O), In at 2.62 Å (5 O)", "Bader_charge_e": -0.8}], "from_the_chosen_site_Å": 0.24, "film's_change": {"furthest_move": "In by 0.22 Å", "bonds_made": "1 In–O"}, "atoms_within_3.5_Å_xyz": "F 0.00 0.00 0.00; Zn -1.68 0.34 1.08; In 2.21 0.07 -0.27; In -1.26 -0.77 -1.81; In 0.19 -2.31 1.23; O 1.72 -2.03 -0.17; O -2.65 0.40 -0.59; O -1.54 -2.50 -0.26; O -1.59 -1.41 2.10; O 2.13 2.11 -0.54; O 2.27 0.17 -2.40; O -0.88 0.66 -3.19; O 0.05 -2.18 -2.68", "its_own_atoms'_wavenumbers_cm⁻¹": [395, 221, 187], "formation_energy_eV": {"r²SCAN": -0.65, "HSE06": -0.42, "DD-PBE0": -0.03, "HISS": -0.04, "HSE06, relaxed": -0.39}, "of_which_the_images'_correction_in_r²SCAN_eV": 0.11, "to_add_for_a_free_energy_eV": {"against": "1 bar of F₂ and 0.2 bar of O₂", "100 °C": -0.08, "250 °C": -0.11, "400 °C": -0.14}}, {"charge": "−1", "starting_structures": "38, of which 17 shared their charge with a band, or had no bond to hold it", "it_is": "a fluoride ion, with two electrons trapped near it", "its_anions": [{"atom": "F", "its_metals_(and_how_many_O_each_has)": "Zn at 1.97 Å (3 O), In at 2.15 Å (4 O)", "Bader_charge_e": -0.79}], "trapped_electrons": {"of_the_highest_filled_level": "In with 4 O has 23% (and gains 0.78 e), In with 4 O has 8% (and gains 0.18 e), Zn with 3 O has 6% (and gains 0.05 e)", "closest_of_those_metals": "In–Zn at 2.88 Å, against 3.03 in the perfect film"}, "from_the_chosen_site_Å": 1.76, "film's_change": {"furthest_move": "O by 0.58 Å", "move_over_0.5_Å": "1 O", "bonds_broken": "1 In–O"}, "atoms_within_3.5_Å_xyz": "F 0.00 0.00 0.00; Zn -1.84 -0.59 -0.36; In 1.34 -0.67 -1.54; Zn -1.19 1.86 1.34; O -2.58 0.46 1.07; O 1.70 1.31 -1.97; O 0.35 1.55 2.45; O 3.00 -0.60 -0.01; O -1.95 -2.33 0.66; O 0.95 -2.56 1.52; O -0.56 3.13 0.02; In -0.17 -3.30 -0.14; In 1.44 3.03 -0.89", "its_own_atoms'_wavenumbers_cm⁻¹": [371, 291, 117], "trapped_electrons'_Kohn–Sham_level_from_the_conduction_edge_eV": {"r²SCAN": -0.28, "HSE06": -0.81, "DD-PBE0": -1.63, "HISS": -1.25, "HSE06, relaxed": -0.94}, "formation_energy_eV": {"r²SCAN": 0.64, "HSE06": 0.41, "DD-PBE0": 0.05, "HISS": 0.3, "HSE06, relaxed": 0.37}, "of_which_the_images'_correction_in_r²SCAN_eV": 0.09, "to_add_for_a_free_energy_eV": {"against": "1 bar of F₂ and 0.2 bar of O₂", "100 °C": -0.09}}], "between_the_charges'_forms_in_r²SCAN_Å": {"+1 and −1": 1.7}, "levels_from_the_conduction_edge_eV": {"(+1/−1)": {"r²SCAN": 0.64, "HSE06": 0.41, "DD-PBE0": 0.04, "HISS": 0.17, "HSE06, relaxed": 0.38}}, "stablest_of_these_charges_at_the_conduction_edge,_before_any_hop": {"r²SCAN": "+1", "HSE06": "+1", "DD-PBE0": "+1", "HISS": "+1", "HSE06, relaxed": "+1"}, "those_methods_agree_on_it": true, "formation_energy_of_this_site's_bare_vacancy,_before_any_settling_elsewhere,_by_charge_eV": {"+2": {"r²SCAN": 4.52, "HSE06": 4.77, "DD-PBE0": 5.63, "HISS": 5.89, "HSE06, relaxed": 4.8}, "0": {"r²SCAN": 3.69, "HSE06": 3.43, "DD-PBE0": 3.5, "HISS": 3.9, "HSE06, relaxed": 3.43}}, "energy_of_filling_it_from_½F₂,_with_electrons_at_the_conduction_edge_eV": {"from charge 0 to +1": {"r²SCAN": -4.33, "HSE06": -3.85, "DD-PBE0": -3.53, "HISS": -3.95, "HSE06, relaxed": -3.82}, "from charge +2 to +1": {"r²SCAN": -5.17, "HSE06": -5.19, "DD-PBE0": -5.65, "HISS": -5.93, "HSE06, relaxed": -5.19}}, "if_it_parts_into_that_vacancy_and_a_distant_ion": {"added_ions_compared_in_this_cell": 4, "formation_energy_of_the_lowest_at_−1_eV": {"r²SCAN": -3.43, "HSE06": -3.41, "DD-PBE0": -3.87, "HISS": -4.14, "HSE06, relaxed": -3.43}, "its_sum_with_the_neutral_vacancy's_eV": {"r²SCAN": 0.25, "HSE06": 0.03, "DD-PBE0": -0.36, "HISS": -0.24, "HSE06, relaxed": 0.0}, "that_sum_over_the_searched_form_at_−1_eV": {"r²SCAN": -0.38, "HSE06": -0.38, "DD-PBE0": -0.41, "HISS": -0.54, "HSE06, relaxed": -0.37}, "level_(+1/−1)_with_that_sum,_from_the_conduction_edge_eV": {"r²SCAN": 0.45, "HSE06": 0.22, "DD-PBE0": -0.17, "HISS": -0.1, "HSE06, relaxed": 0.2}}, "repeats": [{"method": "r²SCAN in VASP 6.6.1, with its usual PAW potentials (In_d, Ga_d, Zn, O and F), at 600 eV and at the same k-point and structures. Where a filled level lies within 0.5 eV of the conduction edge, the lower of a singlet and a triplet is taken. A charged cell's PBEsol start warns of BRMIX, as it begins from neutral atoms. The gases, the alignment, the gap and the edge are VASP's own, the last two from a run at Γ alone.", "cell's_gap_eV": 1.5, "formation_energy_by_charge_eV": {"+1": -0.57, "−1": 0.66}, "level_(+1/−1)_from_the_conduction_edge_eV": 0.62}], "notes": ["At charge −1, in r²SCAN, the highest filled level lies over the conduction edge or within 0.3 eV of it, so in a larger cell the band may take its electrons.", "In r²SCAN, HSE06, DD-PBE0, HISS and relaxed HSE06 it's a shallow donor here, unless the ion can leave its site behind, and this form at −1 is at most metastable."], "note_on_the_runs": "A run of rough relaxations has up to four, with the time of all and the steps of the longest.", "run_times": ["rough r²SCAN relaxations of a search, in our DFT code, 22 runs (168 atoms): 55 to 2,583 s each on 4 vCPUs (AMD EPYC, Intel Xeon).", "relaxations with a learned potential, and not DFT (168 atoms): 6 s on one shared H100.", "r²SCAN relaxation and single point, in our DFT code, 2 runs (168 atoms): 160 to 224 s each on 8 vCPUs (AMD EPYC).", "single points in HSE06, DD-PBE0, HISS, with the search for lower states, in our DFT code, 2 runs (168 atoms): 42 to 45 s each on one H100.", "HSE06 relaxation and single point, in our DFT code, 2 runs (168 atoms): 24 to 25 s each on one H100.", "r²SCAN force constants by finite differences, in our DFT code, 3 runs (168 atoms): 184 to 414 s each on 8 vCPUs (AMD EPYC, Intel Xeon).", "the molecule F₂ in each method, with its modes, in our DFT code (2 atoms): 120 s on 8 vCPUs (AMD EPYC).", "the molecule O₂ in each method, in our DFT code (2 atoms): 231 s on 8 vCPUs (AMD EPYC).", "r²SCAN relaxation and single point, in our DFT code (168 atoms): 13 s on one H200.", "single points in HSE06, DD-PBE0, HISS, with the search for lower states, in our DFT code (168 atoms): 51 s on one H200.", "HSE06 relaxation and single point, in our DFT code (168 atoms): 25 s on one H200.", "single points in r²SCAN, HSE06, DD-PBE0, HISS, with the search for lower states, in our DFT code (168 atoms): 118 s on one H200.", "single points in HSE06, with the search for lower states, in our DFT code (168 atoms): 38 s on one H200."]}